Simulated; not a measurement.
{"series": "A molecule breaks one of a surface atom's bonds (the etchant: H₂O; the proton's relay: none; the surface: Ge(100)-(2×1), with one H on each dimer atom; the site: 1; the atom's end groups: (OH); the atom's bonds to the solid: 3; the kind of bond: one to the solid)", "what_changes": "the bond", "about": "These values are gathered from the members' own records, and the series may have further members that aren't given here. A pair of members is compared in the methods that have both. The methods disagree on it if two put it in opposite orders, each by more than any stated margin, and it's otherwise too close to tell if one is within that margin. Signs are counted likewise. A percentage is null where the mean size is within the margin. Agreement between methods doesn't show that they're right.", "quantities": [{"quantity": "the barrier from the lowest earlier minimum on the surface to the saddle, in eV", "methods_and_checks": ["Plane-wave PAW DFT on slabs in VASP 6.6.1, with no zero-point terms. A learned potential proposed the structures, r²SCAN+rVV10 converged them, and any other method is a single point on those. Where 17 saddles from the same search were set against experiments, mostly for small molecules on silicon and metals, r²SCAN+rVV10's energy from the gas was off by 0.38 eV on average (70% of their mean size), and too low in 16. Against seven measured activation energies of eliminations from silanes, halodisilanes and germanes in the gas, r²SCAN+rVV10 with zero-point terms was off by 0.18 eV on average (8%), and missed our mark on the changes between like reactions (0.28 eV off, or about 100% of their mean size). On those molecules ωB97M-V (7%) and CCSD(T) (5%) met our marks. The highest step of one atom's removal didn't predict the measured activation energies of eight whole etches of Si and SiO₂, and missed our mark. Three of those, all by halogens or their atoms, had a stage for which no path to a stable product was found, and the other five were off by 0.8 eV on average (about 80%). These checks, and any counts of repeated searches, are from calculations in our DFT code, another code. The quickest 26 of 28 steps that were searched afresh in both codes had the same sort of outcome, though in one a search found only a part of the path. Their r²SCAN+rVV10 barriers and other energies differed by a mean 0.018 eV (under 2%), and by at most 0.05 eV but for two reaction energies (0.13 and 0.28 eV), whose searches probably found different products. The other 2 weren't compared. RPBE has no dispersion term, so can put a state that dispersion binds, as it does a large adsorbed molecule, far too high. The methods' agreement is therefore also counted without it. A value “on a cluster” is a hybrid's on the slab, corrected to the named method on a cluster that is cut from it, and so isn't independent of that hybrid's."], "members": [{"member": "to *Ge (a back bond)", "r²SCAN+rVV10": 1.66, "HSE06-D3(BJ)": 1.8, "rev-vdW-DF2": 1.61, "RPBE": 1.71, "ωB97M-V on a cluster": 1.84}, {"member": "to *GeH (a dimer bond)", "r²SCAN+rVV10": 1.24, "HSE06-D3(BJ)": 1.3, "rev-vdW-DF2": 1.13, "RPBE": 1.24, "ωB97M-V on a cluster": 1.32}], "agreement": {"margin": 0.03, "all methods but RPBE and ωB97M-V on a cluster": {"on_each_member's_sign": {"agree": 2, "disagree": 0}, "on_each_pair's_order": {"agree": 1, "disagree": 0}}, "all methods": {"on_each_member's_sign": {"agree": 2, "disagree": 0}, "on_each_pair's_order": {"agree": 1, "disagree": 0}}, "HSE06-D3(BJ) against r²SCAN+rVV10": {"on_each_member's_sign": {"agree": 2, "disagree": 0}, "on_each_pair's_order": {"agree": 1, "disagree": 0}, "mean_difference": 0.1, "mean_absolute_difference_as_percent_of_the_mean_size": 6.9, "mean_absolute_difference_in_changes_between_members_as_percent_of_their_mean_size": 19.0}, "rev-vdW-DF2 against r²SCAN+rVV10": {"on_each_member's_sign": {"agree": 2, "disagree": 0}, "on_each_pair's_order": {"agree": 1, "disagree": 0}, "mean_difference": -0.08, "mean_absolute_difference_as_percent_of_the_mean_size": 5.5, "mean_absolute_difference_in_changes_between_members_as_percent_of_their_mean_size": 14.3}, "RPBE against r²SCAN+rVV10": {"on_each_member's_sign": {"agree": 2, "disagree": 0}, "on_each_pair's_order": {"agree": 1, "disagree": 0}, "mean_difference": 0.025, "mean_absolute_difference_as_percent_of_the_mean_size": 1.7, "mean_absolute_difference_in_changes_between_members_as_percent_of_their_mean_size": 11.9}, "ωB97M-V on a cluster against r²SCAN+rVV10": {"on_each_member's_sign": {"agree": 2, "disagree": 0}, "on_each_pair's_order": {"agree": 1, "disagree": 0}, "mean_difference": 0.13, "mean_absolute_difference_as_percent_of_the_mean_size": 9.0, "mean_absolute_difference_in_changes_between_members_as_percent_of_their_mean_size": 23.8}}}, {"quantity": "the largest rise on the whole way from the reactants to the products, any desorption included, in eV", "methods_and_checks": ["Plane-wave PAW DFT on slabs in VASP 6.6.1, with no zero-point terms. A learned potential proposed the structures, r²SCAN+rVV10 converged them, and any other method is a single point on those. Where 17 saddles from the same search were set against experiments, mostly for small molecules on silicon and metals, r²SCAN+rVV10's energy from the gas was off by 0.38 eV on average (70% of their mean size), and too low in 16. Against seven measured activation energies of eliminations from silanes, halodisilanes and germanes in the gas, r²SCAN+rVV10 with zero-point terms was off by 0.18 eV on average (8%), and missed our mark on the changes between like reactions (0.28 eV off, or about 100% of their mean size). On those molecules ωB97M-V (7%) and CCSD(T) (5%) met our marks. The highest step of one atom's removal didn't predict the measured activation energies of eight whole etches of Si and SiO₂, and missed our mark. Three of those, all by halogens or their atoms, had a stage for which no path to a stable product was found, and the other five were off by 0.8 eV on average (about 80%). These checks, and any counts of repeated searches, are from calculations in our DFT code, another code. The quickest 26 of 28 steps that were searched afresh in both codes had the same sort of outcome, though in one a search found only a part of the path. Their r²SCAN+rVV10 barriers and other energies differed by a mean 0.018 eV (under 2%), and by at most 0.05 eV but for two reaction energies (0.13 and 0.28 eV), whose searches probably found different products. The other 2 weren't compared. RPBE has no dispersion term, so can put a state that dispersion binds, as it does a large adsorbed molecule, far too high. The methods' agreement is therefore also counted without it. A value “on a cluster” is a hybrid's on the slab, corrected to the named method on a cluster that is cut from it, and so isn't independent of that hybrid's."], "members": [{"member": "to *Ge (a back bond)", "r²SCAN+rVV10": 1.66, "HSE06-D3(BJ)": 1.8, "rev-vdW-DF2": 1.61, "RPBE": 1.71, "ωB97M-V on a cluster": 1.84}, {"member": "to *GeH (a dimer bond)", "r²SCAN+rVV10": 1.24, "HSE06-D3(BJ)": 1.3, "rev-vdW-DF2": 1.13, "RPBE": 1.24, "ωB97M-V on a cluster": 1.32}], "agreement": {"margin": 0.03, "all methods but RPBE and ωB97M-V on a cluster": {"on_each_member's_sign": {"agree": 2, "disagree": 0}, "on_each_pair's_order": {"agree": 1, "disagree": 0}}, "all methods": {"on_each_member's_sign": {"agree": 2, "disagree": 0}, "on_each_pair's_order": {"agree": 1, "disagree": 0}}, "HSE06-D3(BJ) against r²SCAN+rVV10": {"on_each_member's_sign": {"agree": 2, "disagree": 0}, "on_each_pair's_order": {"agree": 1, "disagree": 0}, "mean_difference": 0.1, "mean_absolute_difference_as_percent_of_the_mean_size": 6.9, "mean_absolute_difference_in_changes_between_members_as_percent_of_their_mean_size": 19.0}, "rev-vdW-DF2 against r²SCAN+rVV10": {"on_each_member's_sign": {"agree": 2, "disagree": 0}, "on_each_pair's_order": {"agree": 1, "disagree": 0}, "mean_difference": -0.08, "mean_absolute_difference_as_percent_of_the_mean_size": 5.5, "mean_absolute_difference_in_changes_between_members_as_percent_of_their_mean_size": 14.3}, "RPBE against r²SCAN+rVV10": {"on_each_member's_sign": {"agree": 2, "disagree": 0}, "on_each_pair's_order": {"agree": 1, "disagree": 0}, "mean_difference": 0.025, "mean_absolute_difference_as_percent_of_the_mean_size": 1.7, "mean_absolute_difference_in_changes_between_members_as_percent_of_their_mean_size": 11.9}, "ωB97M-V on a cluster against r²SCAN+rVV10": {"on_each_member's_sign": {"agree": 2, "disagree": 0}, "on_each_pair's_order": {"agree": 1, "disagree": 0}, "mean_difference": 0.13, "mean_absolute_difference_as_percent_of_the_mean_size": 9.0, "mean_absolute_difference_in_changes_between_members_as_percent_of_their_mean_size": 23.8}}}, {"quantity": "the saddle's energy from the gas, in eV", "methods_and_checks": ["Plane-wave PAW DFT on slabs in VASP 6.6.1, with no zero-point terms. A learned potential proposed the structures, r²SCAN+rVV10 converged them, and any other method is a single point on those. Where 17 saddles from the same search were set against experiments, mostly for small molecules on silicon and metals, r²SCAN+rVV10's energy from the gas was off by 0.38 eV on average (70% of their mean size), and too low in 16. Against seven measured activation energies of eliminations from silanes, halodisilanes and germanes in the gas, r²SCAN+rVV10 with zero-point terms was off by 0.18 eV on average (8%), and missed our mark on the changes between like reactions (0.28 eV off, or about 100% of their mean size). On those molecules ωB97M-V (7%) and CCSD(T) (5%) met our marks. The highest step of one atom's removal didn't predict the measured activation energies of eight whole etches of Si and SiO₂, and missed our mark. Three of those, all by halogens or their atoms, had a stage for which no path to a stable product was found, and the other five were off by 0.8 eV on average (about 80%). These checks, and any counts of repeated searches, are from calculations in our DFT code, another code. The quickest 26 of 28 steps that were searched afresh in both codes had the same sort of outcome, though in one a search found only a part of the path. Their r²SCAN+rVV10 barriers and other energies differed by a mean 0.018 eV (under 2%), and by at most 0.05 eV but for two reaction energies (0.13 and 0.28 eV), whose searches probably found different products. The other 2 weren't compared. RPBE has no dispersion term, so can put a state that dispersion binds, as it does a large adsorbed molecule, far too high. The methods' agreement is therefore also counted without it. A value “on a cluster” is a hybrid's on the slab, corrected to the named method on a cluster that is cut from it, and so isn't independent of that hybrid's."], "members": [{"member": "to *Ge (a back bond)", "r²SCAN+rVV10": 1.15, "HSE06-D3(BJ)": 1.34, "rev-vdW-DF2": 1.14, "RPBE": 1.63, "ωB97M-V on a cluster": 1.36}, {"member": "to *GeH (a dimer bond)", "r²SCAN+rVV10": 0.73, "HSE06-D3(BJ)": 0.84, "rev-vdW-DF2": 0.66, "RPBE": 1.16, "ωB97M-V on a cluster": 0.86}], "agreement": {"margin": 0.03, "all methods but RPBE and ωB97M-V on a cluster": {"on_each_member's_sign": {"agree": 2, "disagree": 0}, "on_each_pair's_order": {"agree": 1, "disagree": 0}}, "all methods": {"on_each_member's_sign": {"agree": 2, "disagree": 0}, "on_each_pair's_order": {"agree": 1, "disagree": 0}}, "HSE06-D3(BJ) against r²SCAN+rVV10": {"on_each_member's_sign": {"agree": 2, "disagree": 0}, "on_each_pair's_order": {"agree": 1, "disagree": 0}, "mean_difference": 0.15, "mean_absolute_difference_as_percent_of_the_mean_size": 16.0, "mean_absolute_difference_in_changes_between_members_as_percent_of_their_mean_size": 19.0}, "rev-vdW-DF2 against r²SCAN+rVV10": {"on_each_member's_sign": {"agree": 2, "disagree": 0}, "on_each_pair's_order": {"agree": 1, "disagree": 0}, "mean_difference": -0.04, "mean_absolute_difference_as_percent_of_the_mean_size": 4.3, "mean_absolute_difference_in_changes_between_members_as_percent_of_their_mean_size": 14.3}, "RPBE against r²SCAN+rVV10": {"on_each_member's_sign": {"agree": 2, "disagree": 0}, "on_each_pair's_order": {"agree": 1, "disagree": 0}, "mean_difference": 0.455, "mean_absolute_difference_as_percent_of_the_mean_size": 48.4, "mean_absolute_difference_in_changes_between_members_as_percent_of_their_mean_size": 11.9}, "ωB97M-V on a cluster against r²SCAN+rVV10": {"on_each_member's_sign": {"agree": 2, "disagree": 0}, "on_each_pair's_order": {"agree": 1, "disagree": 0}, "mean_difference": 0.17, "mean_absolute_difference_as_percent_of_the_mean_size": 18.1, "mean_absolute_difference_in_changes_between_members_as_percent_of_their_mean_size": 19.0}}}, {"quantity": "the adsorption energy, in eV", "methods_and_checks": ["Plane-wave PAW DFT on slabs in VASP 6.6.1, with no zero-point terms. A learned potential proposed the structures, r²SCAN+rVV10 converged them, and any other method is a single point on those. Where 17 saddles from the same search were set against experiments, mostly for small molecules on silicon and metals, r²SCAN+rVV10's energy from the gas was off by 0.38 eV on average (70% of their mean size), and too low in 16. Against seven measured activation energies of eliminations from silanes, halodisilanes and germanes in the gas, r²SCAN+rVV10 with zero-point terms was off by 0.18 eV on average (8%), and missed our mark on the changes between like reactions (0.28 eV off, or about 100% of their mean size). On those molecules ωB97M-V (7%) and CCSD(T) (5%) met our marks. The highest step of one atom's removal didn't predict the measured activation energies of eight whole etches of Si and SiO₂, and missed our mark. Three of those, all by halogens or their atoms, had a stage for which no path to a stable product was found, and the other five were off by 0.8 eV on average (about 80%). These checks, and any counts of repeated searches, are from calculations in our DFT code, another code. The quickest 26 of 28 steps that were searched afresh in both codes had the same sort of outcome, though in one a search found only a part of the path. Their r²SCAN+rVV10 barriers and other energies differed by a mean 0.018 eV (under 2%), and by at most 0.05 eV but for two reaction energies (0.13 and 0.28 eV), whose searches probably found different products. The other 2 weren't compared. RPBE has no dispersion term, so can put a state that dispersion binds, as it does a large adsorbed molecule, far too high. The methods' agreement is therefore also counted without it. A value “on a cluster” is a hybrid's on the slab, corrected to the named method on a cluster that is cut from it, and so isn't independent of that hybrid's."], "members": [{"member": "to *Ge (a back bond)", "r²SCAN+rVV10": -0.5, "HSE06-D3(BJ)": -0.46, "rev-vdW-DF2": -0.47, "RPBE": -0.09, "ωB97M-V on a cluster": -0.47}, {"member": "to *GeH (a dimer bond)", "r²SCAN+rVV10": -0.5, "HSE06-D3(BJ)": -0.46, "rev-vdW-DF2": -0.47, "RPBE": -0.07, "ωB97M-V on a cluster": -0.46}], "agreement": {"margin": 0.03, "all methods but RPBE and ωB97M-V on a cluster": {"on_each_member's_sign": {"agree": 2, "disagree": 0}, "on_each_pair's_order": {"agree": 0, "disagree": 0, "too_close_to_tell": 1}}, "all methods": {"on_each_member's_sign": {"agree": 2, "disagree": 0}, "on_each_pair's_order": {"agree": 0, "disagree": 0, "too_close_to_tell": 1}}, "HSE06-D3(BJ) against r²SCAN+rVV10": {"on_each_member's_sign": {"agree": 2, "disagree": 0}, "on_each_pair's_order": {"agree": 0, "disagree": 0, "too_close_to_tell": 1}, "mean_difference": 0.04, "mean_absolute_difference_as_percent_of_the_mean_size": 8.0, "mean_absolute_difference_in_changes_between_members_as_percent_of_their_mean_size": null}, "rev-vdW-DF2 against r²SCAN+rVV10": {"on_each_member's_sign": {"agree": 2, "disagree": 0}, "on_each_pair's_order": {"agree": 0, "disagree": 0, "too_close_to_tell": 1}, "mean_difference": 0.03, "mean_absolute_difference_as_percent_of_the_mean_size": 6.0, "mean_absolute_difference_in_changes_between_members_as_percent_of_their_mean_size": null}, "RPBE against r²SCAN+rVV10": {"on_each_member's_sign": {"agree": 2, "disagree": 0}, "on_each_pair's_order": {"agree": 0, "disagree": 0, "too_close_to_tell": 1}, "mean_difference": 0.42, "mean_absolute_difference_as_percent_of_the_mean_size": 84.0, "mean_absolute_difference_in_changes_between_members_as_percent_of_their_mean_size": null}, "ωB97M-V on a cluster against r²SCAN+rVV10": {"on_each_member's_sign": {"agree": 2, "disagree": 0}, "on_each_pair's_order": {"agree": 0, "disagree": 0, "too_close_to_tell": 1}, "mean_difference": 0.035, "mean_absolute_difference_as_percent_of_the_mean_size": 7.0, "mean_absolute_difference_in_changes_between_members_as_percent_of_their_mean_size": null}}}, {"quantity": "the reaction energy, in eV", "methods_and_checks": ["Plane-wave PAW DFT on slabs in VASP 6.6.1, with no zero-point terms. A learned potential proposed the structures, r²SCAN+rVV10 converged them, and any other method is a single point on those. Where 17 saddles from the same search were set against experiments, mostly for small molecules on silicon and metals, r²SCAN+rVV10's energy from the gas was off by 0.38 eV on average (70% of their mean size), and too low in 16. Against seven measured activation energies of eliminations from silanes, halodisilanes and germanes in the gas, r²SCAN+rVV10 with zero-point terms was off by 0.18 eV on average (8%), and missed our mark on the changes between like reactions (0.28 eV off, or about 100% of their mean size). On those molecules ωB97M-V (7%) and CCSD(T) (5%) met our marks. The highest step of one atom's removal didn't predict the measured activation energies of eight whole etches of Si and SiO₂, and missed our mark. Three of those, all by halogens or their atoms, had a stage for which no path to a stable product was found, and the other five were off by 0.8 eV on average (about 80%). These checks, and any counts of repeated searches, are from calculations in our DFT code, another code. The quickest 26 of 28 steps that were searched afresh in both codes had the same sort of outcome, though in one a search found only a part of the path. Their r²SCAN+rVV10 barriers and other energies differed by a mean 0.018 eV (under 2%), and by at most 0.05 eV but for two reaction energies (0.13 and 0.28 eV), whose searches probably found different products. The other 2 weren't compared. RPBE has no dispersion term, so can put a state that dispersion binds, as it does a large adsorbed molecule, far too high. The methods' agreement is therefore also counted without it. A value “on a cluster” is a hybrid's on the slab, corrected to the named method on a cluster that is cut from it, and so isn't independent of that hybrid's."], "members": [{"member": "to *Ge (a back bond)", "r²SCAN+rVV10": 0.4, "HSE06-D3(BJ)": 0.57, "rev-vdW-DF2": 0.47, "RPBE": 0.88, "ωB97M-V on a cluster": 0.45}, {"member": "to *GeH (a dimer bond)", "r²SCAN+rVV10": -0.26, "HSE06-D3(BJ)": -0.15, "rev-vdW-DF2": -0.16, "RPBE": 0.33, "ωB97M-V on a cluster": -0.29}], "agreement": {"margin": 0.03, "all methods but RPBE and ωB97M-V on a cluster": {"on_each_member's_sign": {"agree": 2, "disagree": 0}, "on_each_pair's_order": {"agree": 1, "disagree": 0}}, "all methods": {"on_each_member's_sign": {"agree": 1, "disagree": 1}, "on_each_pair's_order": {"agree": 1, "disagree": 0}}, "HSE06-D3(BJ) against r²SCAN+rVV10": {"on_each_member's_sign": {"agree": 2, "disagree": 0}, "on_each_pair's_order": {"agree": 1, "disagree": 0}, "mean_difference": 0.14, "mean_absolute_difference_as_percent_of_the_mean_size": 42.4, "mean_absolute_difference_in_changes_between_members_as_percent_of_their_mean_size": 9.1}, "rev-vdW-DF2 against r²SCAN+rVV10": {"on_each_member's_sign": {"agree": 2, "disagree": 0}, "on_each_pair's_order": {"agree": 1, "disagree": 0}, "mean_difference": 0.085, "mean_absolute_difference_as_percent_of_the_mean_size": 25.8, "mean_absolute_difference_in_changes_between_members_as_percent_of_their_mean_size": 4.5}, "RPBE against r²SCAN+rVV10": {"on_each_member's_sign": {"agree": 1, "disagree": 1}, "on_each_pair's_order": {"agree": 1, "disagree": 0}, "mean_difference": 0.535, "mean_absolute_difference_as_percent_of_the_mean_size": 162.1, "mean_absolute_difference_in_changes_between_members_as_percent_of_their_mean_size": 16.7}, "ωB97M-V on a cluster against r²SCAN+rVV10": {"on_each_member's_sign": {"agree": 2, "disagree": 0}, "on_each_pair's_order": {"agree": 1, "disagree": 0}, "mean_difference": 0.01, "mean_absolute_difference_as_percent_of_the_mean_size": 12.1, "mean_absolute_difference_in_changes_between_members_as_percent_of_their_mean_size": 12.1}}}]}